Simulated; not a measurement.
{"formula": "Pb2U3Se8", "space_group": "C2/m", "property": "magnetic ground state among collinear orders", "method": {"name": "r²SCAN+rVV10", "program": "dft", "known_error": "On compounds of Ce, Yb and the actinides in our tests, it told rightly whether a magnet has a net moment or is an antiferromagnet in 29 of 41, and gave moments to 30 of 43 that have no magnetic order. Its competing phases and elements may have used any of our builds. Put on one zero, their energies agreed within 0.13 meV per atom in nine of ten, but about one magnetic run in fifty ended in another state."}, "notes": ["The moments are spins alone, and a site's is that within a sphere whose radius is about 0.4 of its atom's shortest bond.", "A label such as U1 counts that element's sites, in the structure's order.", "The values with spin–orbit coupling rest on a further run, with no atom moved and the spins started along c. All the others leave it out. A small change in an actinide's spin doesn't show that the coupling matters little.", "The polarisation is averaged over about 0.1 eV.", "A partly filled 5f shell has several states in r²SCAN, and a calculation can end in one that is up to 0.1 eV per atom above the lowest, with another gap and another ranking of the magnetic orders.", "The moments on uranium are the spins alone, without the orbital moment, which opposes the spin and is usually as large or larger. The real moments on uranium, and their order, may be quite different, or they may vanish.", "r²SCAN+rVV10 can give a metal moments that are too large, or that the real one lacks, and can choose the wrong order."], "caution": "Some of these results are doubtful; see the notes after them.", "values": {"magnetic_order": "ferromagnetic", "kind_of_order_is_decided_in_this_method": false, "net_moment_μB_per_formula_unit": 6.0, "magnetisation_T": 0.17, "site_moments_μB": {"U1": 2.12, "U2": 1.95, "Se1": -0.09, "Se2": -0.09, "Se3": -0.08}, "spin_polarisation_at_fermi_level_percent": 100, "whole_band_gap_of_the_insulating_spin_eV": 2.32, "with_spin_orbit": {"sizes_of_spin_moments_μB": {"U": {"from": 1.82, "to": 1.96}}, "net_spin_moment_μB_per_formula_unit": 5.68}, "without_it_on_the_same_k_points": {"sizes_of_spin_moments_μB": {"U": {"from": 1.95, "to": 2.11}}, "net_spin_moment_μB_per_formula_unit": 6.0}, "list_of_orders": [{"order": "parallel spins", "energy_meV_per_magnetic_atom": 0}, {"order": "spins opposed in none of the U2–U2 pairs at 4.01 Å, none of the U1–U2 pairs at 4.19 Å, all at 7.35 Å and all of the U2–U2 pairs at 7.35 Å", "energy_meV_per_magnetic_atom": 0.7}, {"order": "spins opposed in none of the U2–U2 pairs at 4.01 Å, half of the U1–U2 pairs at 4.19 Å, half at 7.35 Å and none of the U2–U2 pairs at 7.35 Å", "energy_meV_per_magnetic_atom": 8.3}, {"order": "spins opposed in all of the U2–U2 pairs at 4.01 Å, none of the U1–U2 pairs at 4.19 Å, half at 7.35 Å and half of the U2–U2 pairs at 7.35 Å", "energy_meV_per_magnetic_atom": 14.2}]}, "structure": {"cell": {"a": 14.704, "b": 8.303, "c": 7.192, "beta": 108.67}, "sites": [["Pb", "4i", 0.2577, 0, 0.8345], ["U", "2a", 0, 0, 0], ["U", "4h", 0, 0.2586, 0.5], ["Se", "4i", 0.1098, 0, 0.4086], ["Se", "4i", 0.3858, 0, 0.5685], ["Se", "8j", 0.1141, 0.237, 0.8991]], "relaxed_in": "r²SCAN+rVV10", "starting_structure": "a calculated one from the Alexandria database"}, "ground_state": {"method": "r²SCAN+rVV10", "program": "dft", "energy_above_hull_meV_per_atom": 88}, "notes_on_the_results": {"notes": ["By their coarse meshes of k-points, the list's energies can be several meV off.", "The magnetic order is undecided, since the lowest states are too close to rank with confidence. One of them has opposed spins and no net moment, and the values are for another.", "This is the lowest state found from 15 collinear starts. The list's distances and energies, per U, are from rougher runs with fewer k-points, on the structure relaxed from parallel spins. With the full k-points, and relaxed only where that promised a gain, the best other state lies 0.8 meV per U higher. The list leaves out further states, from +9.1 up.", "It is a half-metal, with its gap in the minority spin. r²SCAN puts the filled 5f levels of uranium too high and the empty ones too low, which can close a gap, and then makes its magnetic order and spin polarisation unreliable."]}}